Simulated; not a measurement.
{"formula": "GdPdAl", "space_group": "Pnma", "property": "relaxed structure and formation energy", "method": {"name": "r²SCAN", "program": "dft", "known_error": "On alloys and other crystals with few anions or none in our tests, it missed measured formation enthalpies by 0.05 eV per atom and volumes by 1.5% on average. Its competing phases and elements may have used one too. Put on one zero, their energies agreed within 0.13 meV per atom in nine of ten, but about one magnetic run in fifty ended in another state."}, "notes": ["A learned potential took the relaxation's first steps, and DFT finished it. No distortion of lower symmetry was looked for, except any that an order of spins or orbitals brings, so the crystal may be unstable against one.", "The hull is built from a list of measured and predicted phases of these elements, in the same method. Most of those were relaxed by a learned potential and then loosely by DFT, which in a few left the potential's cell as it was.", "In our tests the cohesive energies of 22 transition metals missed by 0.4 eV per atom on average, and a compound carries its elements' errors in proportion.", "The states at the Fermi level are averaged over about 0.1 eV.", "r²SCAN can choose the wrong magnetic order in a metal."], "caution": "Some of these results are doubtful; see the notes after them.", "values": {"formation_energy_eV_per_atom": -0.863, "energy_above_hull_meV_per_atom": 0, "cohesive_energy_eV_per_atom": 4.77, "band_gap_eV": 0.0, "states_at_fermi_level_per_eV_per_atom": 0.46, "unenhanced_sommerfeld_coefficient_mJ_per_K2_per_mol_of_atoms": 1.07, "density_g_per_cm3": 7.98, "volume_Å3_per_atom": 20.16, "magnetic_order": "antiferromagnetic", "kind_of_order_is_decided_in_this_method": true, "net_moment_μB_per_formula_unit": 0.0, "dimensions_of_bonding": 3, "is_polar": false, "nearest_neighbours_Å": {"Pd–Al": 2.6, "Gd–Pd": 2.85}, "neighbours": {"Gd": "5 Pd (1 at 2.85, 2 at 3.04 and 2 at 3.15 Å), 6 Al at 3.07 to 3.33 Å and 4 Gd (2 at 3.59 and 2 at 3.67 Å)", "Pd": "4 Al (1 at 2.60, 1 at 2.65 and 2 at 2.69 Å) and 5 Gd (1 at 2.85, 2 at 3.04 and 2 at 3.15 Å)", "Al": "4 Pd (1 at 2.60, 1 at 2.65 and 2 at 2.69 Å), 6 Gd at 3.07 to 3.33 Å and 2 Al at 3.14 Å [distorted cuboctahedron]"}, "lowest_mixture_of_other_formulas": [{"formula": "Gd2Pd2Al", "space_group": "Immm", "share_of_atoms": 0.556, "formation_energy_eV_per_atom": -0.834, "structure_is_by_analogy": true}, {"formula": "GdPdAl2", "space_group": "Cmcm", "share_of_atoms": 0.444, "formation_energy_eV_per_atom": -0.794, "structure_is_by_analogy": true}], "energy_above_that_mixture_meV_per_atom": -47}, "structure": {"cell": {"a": 7.002, "b": 4.456, "c": 7.753}, "sites": [["Gd", "4c", 0.0349, 0.25, 0.179], ["Pd", "4c", 0.2759, 0.25, 0.8827], ["Al", "4c", 0.1417, 0.25, 0.5635]], "relaxed_in": "r²SCAN", "before_relaxation": {"source": "a calculated one from the Open Quantum Materials Database", "space_group": "Pnma", "cell": {"a": 6.986, "b": 4.469, "c": 7.79}, "sites": [["Gd", "4c", 0.0316, 0.25, 0.1825], ["Pd", "4c", 0.2757, 0.25, 0.8864], ["Al", "4c", 0.1473, 0.25, 0.5649]]}}, "notes_on_the_results": {"notes": ["The formation energy is relative to ferromagnetic hcp Gd, fcc Pd (ferromagnetic in r²SCAN, unlike the real metal; the moments lower it by about 10 meV per atom) and fcc Al.", "Another structure of this formula, one from the Materials Project in space group P-62m, lies 11 meV per atom above the crystal.", "The relaxed crystal is itself among the listed phases, one built by analogy with a form of TbPdAl.", "In its magnetic order, a distortion strains the crystal by up to 0.3%, which is averaged out in the structure that is given."]}, "run_times": {"relaxation_and_ground_state": ["r²SCAN single point (12 atoms, 54 k-points, spin-polarised): 16 s on 4 vCPUs (AMD EPYC).", "r²SCAN single point, 15 runs (spin-polarised): from 11 s (12 atoms, 192 k-points, light settings) to 42 s (24 atoms, 200 k-points) on 16 vCPUs (AMD EPYC), summing to 5.8 min.", "r²SCAN relaxation, 2 runs (spin-polarised, 5 steps): 28 s (12 atoms, 168 k-points) and 71 s (24 atoms, 200 k-points) on 16 vCPUs (AMD EPYC).", "r²SCAN single point with band energies (24 atoms, 200 k-points, bands at 162 k-points, spin-polarised): 82 s on 16 vCPUs (AMD EPYC).", "Together these used 2.4 vCPU-hours."]}}